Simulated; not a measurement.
{"formula": "MgPt12B4", "space_group": "Im-3", "property": "plasma frequency and Fermi velocity", "method": {"name": "r²SCAN", "program": "The DFT code and BoltzTraP2 26.3.1", "known_error": "In our tests on 28 metals, its plasma frequencies missed the measured ones by 13% in the median and were mostly too high, most of all in the magnets Fe and FeSn, at 1.7 and 2.6 times the measured."}, "notes": ["BoltzTraP2 interpolated the bands from 924 irreducible k-points. The sums over the Fermi surface are at 300 K, without spin–orbit coupling. The plasma frequency is Drude's, unscreened. All electrons are taken to have one mean free path λ, which isn't calculated. Correlations that make electrons heavier are left out."], "structure": {"cell": {"a": 7.823}, "sites": [["Mg", "2a", 0, 0, 0], ["Pt", "24g", 0, 0.1745, 0.3194], ["B", "8c", 0.25, 0.25, 0.25]], "relaxed_in": "r²SCAN", "starting_structure": "a calculated one from the Alexandria database"}, "values": {"plasma_frequency_eV": 2.76, "rms_fermi_velocity_1e5_m_per_s": 3.13, "resistivity_times_mean_free_path_1e-16_ohm_m2": 23.3}, "ground_state": {"method": "r²SCAN", "program": "dft", "energy_above_hull_meV_per_atom": 83, "magnetic_order": "none"}, "notes_on_the_results": {"notes": ["On their own k-mesh, these sums have 0.42 states per eV and atom at the Fermi level.", "The remaining notes are on the crystal's structure and ground state.", "Spin–orbit coupling takes the ground state's density of states at the Fermi level from 0.42 to 0.54 per eV per atom."]}, "run_times": {"this_property": ["r²SCAN single point with band energies (17 atoms, 6×6×6 k-mesh, bands at 24 k-points): 20 s on 4 vCPUs (Intel Xeon).", "r²SCAN single point with band energies, 9 runs (17 atoms, 6×6×6 k-mesh): from 5 s (bands at 57 k-points) to 49 s (bands at 320 k-points) on 16 vCPUs, summing to 5.1 min.", "BoltzTraP2, band interpolation and Boltzmann transport, 5 runs (17 atoms, 7 bands): from 6 s (24 irreducible k-points) to 13 s (924 irreducible k-points) on 4 vCPUs (Intel Xeon), summing to 42 s.", "Together these used 85 vCPU-minutes."]}}